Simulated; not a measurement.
{"formula": "BaAu2Ge2", "space_group": "P4/nmm", "property": "Bader charges", "method": {"name": "r²SCAN, with Bader's analysis of the density", "program": "our DFT code", "known_error": "In our tests on over 100 crystals, our DFT code's and VASP's mean charges of an element differed by 0.01 e in the median, and by about 0.3 e at most, in perchlorates, where our DFT code's match a calculation with all the electrons."}, "notes": ["Sites are numbered by element in the order of the structure's list, and are given only where an element's atoms differ by 0.05 e or more.", "A Bader charge is not an oxidation state: in a salt it's usually smaller, and in an alloy it also counts how the atoms share the space.", "Our own script averages the atoms' charges, and gives any maximum of the density on a bond between two like atoms of a non-metal or metalloid to those atoms.", "Electrons between the atoms, as in an electride, count as an atom's unless the density has a maximum there.", "The values leave out spin–orbit coupling."], "caution": "The crystal's structure or ground state is in some doubt; see the notes after the results.", "structure": {"origin_choice": 2, "cell": {"a": 4.627, "c": 10.624}, "sites": [["Ba", "2c", 0.25, 0.25, 0.2491], ["Au", "2a", 0.75, 0.25, 0], ["Au", "2c", 0.25, 0.25, 0.6232], ["Ge", "2b", 0.75, 0.25, 0.5], ["Ge", "2c", 0.25, 0.25, 0.8735]], "relaxed_in": "r²SCAN", "starting_structure": "a calculated one from the Open Quantum Materials Database"}, "values": {"mean_charges_e": {"Ba": 1.32, "Au": -0.77, "Ge": 0.11}, "charges_of_unlike_sites_e": {"Au1": -0.65, "Au2": -0.89, "Ge1": 0.14, "Ge2": 0.08}, "mean_basin_volumes_Å3": {"Ba": 25.1, "Au": 25.0, "Ge": 19.3}}, "ground_state": {"method": "r²SCAN", "program": "our DFT code", "energy_above_hull_meV_per_atom": 8, "magnetic_order": "none"}, "notes_on_the_results": {"notes": ["The remaining notes are on the crystal's structure and ground state.", "Learned potentials relaxed some other structures of this formula and put them higher, and DFT didn't calculate them, so one may still be lower."]}, "run_times": {"this_property": ["Our DFT code, r²SCAN single point with Bader charges (10 atoms, 384 k-points): 26 s on 4 vCPUs (AMD EPYC)."]}}